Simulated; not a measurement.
{"formula": "MoS2", "space_group": "P6_3/mmc", "property": "quasiparticle band gap", "method": {"name": "G₀W₀ from r²SCAN, without phonons or spin–orbit coupling, but for the values that name the coupling", "program": "dft", "known_error": "In our tests on nine chalcogenides, nitrides and silicides of early transition metals, G₀W₀ from r²SCAN missed the measured gap by 0.15 eV on average, and was usually too wide."}, "notes": ["For the gap with spin–orbit coupling, each band edge is moved as the coupling moves it in r²SCAN.", "The DFT code gives the quasiparticle levels, and our own scripts extrapolate them in plane waves and k-points and interpolate them onto a denser mesh of k-points.", "The remaining notes are on the crystal's structure and ground state.", "A crystal with this formula and space group has been made, but this one began from another, predicted structure, and needn't have the same arrangement of atoms."], "values": {"band_gap_eV": 1.75, "gap_type": "indirect", "valence_top_at": "Γ", "conduction_bottom_at": "K", "least_direct_gap_eV": 2.15, "least_direct_gap_at": "K", "numerical_error_eV": 0.07, "quasiparticle_weight_at_valence_top": 0.74, "quasiparticle_weight_at_conduction_bottom": 0.74, "gap_between_the_same_states_in_r²SCAN_eV": 1.33, "gap_between_the_same_states_with_bare_exchange_eV": 6.3, "band_gap_with_spin_orbit_eV": 1.74, "least_direct_gap_with_spin_orbit_eV": 2.07}, "structure": {"cell": {"a": 3.171, "c": 13.567}, "sites": [["Mo", "2c", "1/3", "2/3", 0.25], ["S", "4e", 0, 0, 0.1353]], "relaxed_in": "r²SCAN+rVV10", "starting_structure": "a calculated one from the Alexandria database"}, "ground_state": {"method": "r²SCAN+rVV10", "program": "dft", "energy_above_hull_meV_per_atom": 24, "band_gap_eV": 1.33, "magnetic_order": "none"}, "notes_on_the_results": {"notes": ["G₀W₀ starts from r²SCAN without rVV10, whose gap on this structure is 1.33 eV.", "On 128 k-points, with the screening and the empty bands cut off at 100 eV, G₀W₀'s gap is an unconverged 1.83 eV. Extrapolating the mesh, from 72 and 128 points, changes that by 0.00 eV. Extrapolating the basis, by runs with harder PAW files and cutoffs of up to 400 eV on a coarser mesh, and by a remainder that is fitted to higher cutoffs in small cells, changes it by −0.08 eV. An edge lies between the mesh's points, where the correction is interpolated. The numerical error is about ±0.07 eV, mostly from the basis.", "Spin–orbit coupling changes r²SCAN's gap by under 0.02 eV.", "The remaining notes are on the crystal's structure and ground state.", "The crystal lies 24 meV per atom above another structure of this formula, a measured one (COD 1531960) in space group P6_3/mmc too but with its atoms arranged differently."]}, "run_times": {"this_property": ["G₀W₀@r²SCAN quasiparticle energies with their ground state, 5 runs (6 atoms): from 5 s (9 k-points, 294 bands, 100 eV screening cutoff) to 31 s (128 k-points, 294 bands, 100 eV screening cutoff) on 4 vCPUs (AMD EPYC), summing to 99 s.", "G₀W₀@r²SCAN quasiparticle energies with their ground state (6 atoms, 9 k-points, 2,172 bands, 400 eV screening cutoff): 27 s on 16 vCPUs (AMD EPYC).", "r²SCAN+rVV10 single point with band energies (6 atoms, 98 k-points, bands at 26 k-points): 9 s on 4 vCPUs (AMD EPYC).", "r²SCAN single point, 2 runs (6 atoms): 5 s (98 k-points) and 6 s (432 k-points) on 4 vCPUs (AMD EPYC).", "r²SCAN single point with band energies, 4 runs (6 atoms, 98 k-points): from 4 s (bands at 16 k-points) to 7 s (bands at 2 k-points) on 4 vCPUs (AMD EPYC), summing to 22 s.", "r²SCAN+SOC single point with band energies (6 atoms, 98 k-points, with a search for the band edges over many further k-points): 8 s on 16 vCPUs (AMD EPYC).", "Together these used 19 vCPU-minutes."]}}